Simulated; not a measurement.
{"step": "SiCl2F2* → SiClF2* + Cl*", "face": "NiSi(111)", "about": "Part of a network of reactions for the thermal atomic layer deposition of NiSi on itself. The slab was cut from the crystal at rev-vdW-DF2's lattice (a = 5.156, b = 3.364, c = 5.600 Å), and is 8.2 Å thick, with its lowest 57% of atoms held and Ni and Si outermost. In rev-vdW-DF2 it had the lowest surface energy, by only 1 to 3%, of 39 endings of 9 low-index faces that aren't polar, each in its smallest cell, at chemical potentials midway between those of the film's equilibria with its two neighbouring solids. In rev-vdW-DF2's tests of this slab with Cl, CO and an adatom, a finer k-mesh than the energies' moved an energy of adsorption by up to 0.01 eV (0.8%), a wider cell (where the site was the same) by 0.009 eV (0.7%), and more held layers by 0.03 eV (2.3%), where the percentages are of those energies' mean size.", "method": "Plane-wave PAW DFT in our DFT code. rev-vdW-DF2 made the structures and vibrations, from starts that learned potentials proposed, and r²SCAN+rVV10, optB88-vdW and RPBE are single points on those structures. optB88-vdW is close kin to rev-vdW-DF2, so their agreement shows little, and RPBE has no dispersion, so it binds large fragments too weakly. A star marks what is adsorbed. Each fragment is alone in its cell on a clean face, where a film that grows is crowded and rough. Energies are electronic, with no zero-point energy unless they say so. The slab is Ni42Si48, with its lowest 51 atoms held, in a cell of 1.16 nm² by 27.5 Å, with a dipole correction. Its k-mesh is 2×2 shifted for structures and 3×3 shifted for energies, which are extrapolated from a Gaussian smearing of 0.2 eV. Each energy had a search for lower electronic states. rev-vdW-DF2's also tested for a magnet, and the other methods have spin only where it found one. Wavenumbers are with the slab held still, so by the reduced mass the stretch of a bond to one of its atoms is too low, by up to about half where that atom is much the lighter. Reactants and products are each at their lowest found, and apart, from runs that aren't among those timed here. For a metal complex that any cycle doses, a whole silane, H2, O2, O3 and N2O, that is only among the forms in which it lands from the gas. Free molecules and solids were relaxed in rev-vdW-DF2 too, in cells and meshes of their own, and each method has one cutoff for them and the slab. Atoms count as bonded within 1.22 times the sum of their covalent radii plus 0.1 Å, and hollows of different stacking aren't told apart.", "search": "The learned potential PET-MAD began 18 scans and 40 guesses with the bonds half made, and refined the lowest, which it also tried at 24 other places. Another learned potential climbed from 32 copies of the lowest tops. DFT tried 1 of the lowest paths, and a lower one may exist. Moves between sites and conformers are taken to be faster than the step. One calculator jumped between all these structures, which is the likely cause of any warning on its trajectory's energy.", "known_errors": ["Against 15 barriers of small molecules on Ru, Rh, Ir and NiAl, derived from measurements (three are those of functionals that match molecular beams, one of them RPBE), the mean absolute error was 0.41 eV (46% of the mean size) in rev-vdW-DF2, 0.50 (55%) in r²SCAN+rVV10, 0.35 (39%) in optB88-vdW and 0.16 (18%) in RPBE. On average rev-vdW-DF2 put the 7 from the gas 0.56 eV (77%) too low, the 5 splittings on the surface 0.29 eV (31%) too low and the 3 recombinations 0.28 eV (22%) too high. In rev-vdW-DF2, 29 differences between them of over 0.2 eV (0.87 on average) were 58% off, and 86% had the right sign. So rev-vdW-DF2 missed our pass mark (0.2 eV and 25%, with differences under 50% off and 85% right in sign). RPBE met it. Trends between faces are barely tested. No measured case had a halogen, a precursor or a large ligand, or was on Mo or a silicide.", "A random 162 steps were searched again on PET-MAD alone, about three times as hard and from another seed. In rev-vdW-DF2 its top was over 0.1 eV lower (about 14% of a typical barrier) in 24, and that much higher in 11. Only 10 of the lower ones were converged saddles that lead to the products, and those were at most 0.5 eV lower.", "As a test of the program alone, VASP made r²SCAN+rVV10 single points on the same structures for 1099 steps of smaller fragments without spin. Its barriers differed from our DFT code's by a mean 0.004 eV (0.6% of their mean size), and by at most 0.03."], "outcome": "The top is a saddle that was converged on DFT's forces, with a negative curvature along its mode. DFT relaxations from its two sides gave the structures before and after it. Those could stop at 0.05 eV/Å, so either may be a shelf and no true minimum.", "top_above_the_reactants_eV": {"rev-vdW-DF2": 0.6, "r²SCAN+rVV10": 0.66, "optB88-vdW": 0.62, "RPBE": 0.74, "range": "0.14 eV, 21% of their mean size (0.06 eV without RPBE)"}, "top_above_the_free_molecule_eV": {"rev-vdW-DF2": 0.26, "r²SCAN+rVV10": 0.29, "optB88-vdW": 0.19, "RPBE": 0.92, "range": "0.73 eV, 176% of their mean size (0.10 eV without RPBE)", "signs": "agree"}, "reaction_energy_eV": {"rev-vdW-DF2": -1.37, "r²SCAN+rVV10": -1.51, "optB88-vdW": -1.36, "RPBE": -1.18, "range": "0.33 eV, 24% of their mean size (0.15 eV without RPBE)", "signs": "agree"}, "rates": {"about": "By transition-state theory, at kT/h over the highest in free energy of the top and the two sides, with no tunnelling, diffusion or count of equivalent paths. Where two fragments meet, a constant is per site, and is to be multiplied by both coverages. The adsorbate's atoms vibrate harmonically on a rigid slab, with imaginary modes and those under 50 cm⁻¹ raised to that, which understates the entropy of what is loosely bound.", "°C": [200, 300, 400], "forward": {"rev-vdW-DF2_zero_point_change_to_the_top_eV": -0.03, "rev-vdW-DF2_prefactor_over_the_top_at_300_°C_per_s": "1.1e+12", "log10_rate_constant_per_s": {"rev-vdW-DF2": [5.9, 7.0, 7.8], "r²SCAN+rVV10": [5.3, 6.5, 7.3], "optB88-vdW": [5.7, 6.8, 7.6], "RPBE": [4.5, 5.8, 6.8], "range": [1.4, 1.2, 1.0], "range_without_RPBE": [0.6, 0.5, 0.5]}}, "backward": {"rev-vdW-DF2_zero_point_change_to_the_top_eV": -0.01, "rev-vdW-DF2_prefactor_over_the_top_at_300_°C_per_s": "2.6e+12", "log10_rate_constant_per_s": {"rev-vdW-DF2": [-8.5, -4.8, -2.3], "r²SCAN+rVV10": [-10.6, -6.6, -3.7], "optB88-vdW": [-8.6, -4.9, -2.4], "RPBE": [-7.9, -4.3, -1.8], "range": [2.7, 2.3, 1.9], "range_without_RPBE": [2.1, 1.8, 1.4]}}, "from_the_gas": {"about": "Of an ideal gas that is trapped at every collision, and then either leaves or takes this step, on 15 sites a nm².", "collisions_per_site_and_s_at_10_Pa": [6900.0, 6300.0, 5800.0], "log10_chance_per_collision": {"rev-vdW-DF2": [-7.1, -6.5, -6.0], "r²SCAN+rVV10": [-7.4, -6.7, -6.2], "optB88-vdW": [-6.3, -5.8, -5.4], "RPBE": [-14.1, -12.2, -10.9], "range": [7.8, 6.4, 5.5], "range_without_RPBE": [1.1, 0.9, 0.8]}}}, "in_rev-vdW-DF2": {"apart": {"SiCl2F2*": "no bond to the slab", "Cl*": "Cl to 1 Si", "SiClF2*": "Si to 1 Si"}, "along_the_path": {"before": {"eV_against_the_top_on_the_structures_mesh": -0.5, "parting_Si2–Cl5_Å": 2.02, "bonded": "no bond to the slab"}, "top": {"eV_against_the_top_on_the_structures_mesh": 0.0, "parting_Si2–Cl5_Å": 2.13, "bonded": "Si to 1 Si; Cl to 1 Ni"}, "after": {"eV_against_the_top_on_the_structures_mesh": -1.41, "parting_Si2–Cl5_Å": 3.71, "bonded": "Si to 1 Si; Cl to 1 Si"}}, "at_the_top": {"bonds_to_the_slab_Å": {"Si2–Si(s)": [2.8], "Cl5–Ni(s)": [2.62]}, "own_bonds_Å": {"F1–Si2": 1.6, "Si2–F3": 1.61, "Si2–Cl4": 2.07, "Si2–Cl5": 2.13}, "bader_charge_e": -0.23, "bader_charges_e": {"F1": -0.86, "Si2": 2.92, "F3": -0.87, "Cl4": -0.72, "Cl5": -0.69}, "work_function_eV": {"clean": 4.92, "with_it": 5.5}, "d_band_centre_of_the_bonded_atoms_when_clean_eV": -2.02, "largest_move_of_a_slab_atom_Å": 0.21, "wavenumbers_cm-1": "101i 24 29 34 68 84 176 181 234 247 273 404 496 766 893", "structure_Å": "F1 0.00 0.00 2.85; Si2 -0.83 -1.37 2.87; F3 -2.39 -1.28 2.48; Cl4 -1.00 -1.66 4.91; Cl5 0.18 -3.20 2.43; Si(s) -0.55 -1.08 0.11; Ni(s) 0.11 -3.38 -0.18"}}, "notes": ["SiCl2F2* is taken as it lands from the gas, with no full bond from its Si to the slab. A form with one may be much lower, and may be the one in which it lands on another face.", "In RPBE the reactant lies above the free molecule at this structure, so that method's rates here mean little."], "run_times": ["a search for a fragment's poses with the learned potential PET-MAD (95 atoms): 839 s on 16 vCPUs (AMD EPYC).", "a search for a step's saddles with the learned potential PET-MAD (95 atoms): 1,401 s on 16 vCPUs (AMD EPYC).", "rev-vdW-DF2 search for a saddle and its ends in our DFT code, with the learned potential PET-MAD choosing the steps (95 atoms): 717 s on 16 vCPUs (AMD EPYC).", "rev-vdW-DF2 relaxation of a slab in our DFT code (90 atoms): 40 s on 16 vCPUs (AMD EPYC).", "rev-vdW-DF2 single point on a slab in our DFT code, with a search for lower electronic states, 3 runs (90 to 95 atoms): 25 to 382 s each on 16 vCPUs (AMD EPYC).", "r²SCAN+rVV10 single point on a slab in our DFT code, with a search for lower electronic states, 2 runs (90 to 95 atoms): 171 to 239 s each on 16 vCPUs (AMD EPYC).", "optB88-vdW single point on a slab in our DFT code, with a search for lower electronic states, 2 runs (90 to 95 atoms): 38 to 98 s each on 16 vCPUs (AMD EPYC).", "RPBE single point on a slab in our DFT code, with a search for lower electronic states, 2 runs (90 to 95 atoms): 40 to 83 s each on 16 vCPUs (AMD EPYC).", "searches for saddles and their ends with a learned potential, and not DFT (95 atoms): 33 s on one shared H100.", "rev-vdW-DF2 force constants of an adsorbate by finite differences in our DFT code (95 atoms): 517 s on 16 vCPUs (AMD EPYC)."]}